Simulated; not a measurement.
{"formula": "Ti3Rh2In3", "space_group": "P-62m", "property": "dilute substitutional solute", "of": {"solute": "Zn"}, "method": {"name": "r²SCAN supercell, relaxed in a fixed cell and corrected for its strain", "program": "dft", "known_error": "In pure non-magnetic metals, plain r²SCAN missed 22 measured heats of solution by 0.13 eV on average and up to 0.5, 32 changes of volume by 0.6 Å³ and up to 3.8, with transition metals' the worst, and 18 bindings with a vacancy by 0.07 eV and up to 0.2, and all three heats at saturation were 0.3 to 0.7 eV too high; no compound was checked."}, "notes": ["One atom of Zn took the place of one of In or Rh or Ti in a supercell of 48 atoms that repeats every 9.5 Å, and the atoms were relaxed in the fixed cell. Each of three unlike sites was calculated."], "structure": {"cell": {"a": 7.276, "c": 3.069}, "sites": [["Ti", "3f", 0.4189, 0, 0], ["Rh", "2d", "1/3", "2/3", 0.5], ["In", "3g", 0.7635, 0, 0.5]], "relaxed_in": "r²SCAN", "starting_structure": "a calculated one from the Materials Project"}, "values": {"replaces": "In", "heat_of_solution_from_its_element_eV": -0.14, "chemical_potential_of_the_replaced_atom_for_that_heat_from_its_element_eV": -0.27, "heat_of_solution_at_saturation_eV": 0.28, "change_of_volume_Å3_per_solute_atom": -5.5}, "ground_state": {"method": "r²SCAN", "program": "dft", "energy_above_hull_meV_per_atom": 0, "magnetic_order": "none"}, "notes_on_the_results": {"notes": ["Its heat of solution on In is −0.14 eV, counted from hcp Zn (space group P6_3/mmc), so dissolving it gives off heat. That is for the growth of the host that favours the solute most, with a chemical potential, counted from the element at 0 K, of −0.27 eV for In, in equilibrium with solid Ti₂Rh₃In₂ from Alexandria and solid Ti₅Rh₂In₄ (structure by analogy). The heat would be 0.02 eV on Rh and 0.67 eV on Ti, in the growth that favours each. So those differences needn't be site preferences. The Zn prefers the site of In to that of Rh by 0.21 eV where the host is grown poorest in In, the site of In to that of Rh by 0.08 eV where it is poorest in Rh, and the site of In to that of Rh by 0.11 eV where it is poorest in Ti. At saturation the heat on In is 0.28 eV, with chemical potentials, counted from the elements at 0 K, of −0.35 eV for Zn and −0.20 eV for In, in equilibrium with solid Ti₂In₅ from the Materials Project, solid Ti₅Rh₂In₄ (structure by analogy) and solid TiRh₂Zn from the Materials Project. That heat depends on how stable solid Ti₅Rh₂In₄ really is, for which only a predicted structure was used. The higher the heat at saturation, the less dissolves.", "With the Zn on In, relaxing moves the nearest atoms: 2 Rh by 0.03 Å inwards; 6 Ti by 0.04 Å inwards on average; 4 In by 0.07 Å inwards on average. The Zn ends 0.06 Å off the site, and as nearest neighbours has 2 Rh at 2.77 Å, 6 Ti at 2.83 to 3.03 Å and 4 In at 2.95 to 3.01 Å. By the cell's stress and the host's bulk modulus, each atom of Zn would shrink the crystal by 5.5 Å³, or 31% of a mean atom's volume. For the fixed cell's strain, 0.01 eV has been taken off its energy there. This state has no moments, and no run started with one on the solute.", "On Rh the Zn would change the volume by +1.7 Å³, and has 6 Ti at 2.74 Å, 3 In at 2.81 Å and 2 Rh at 3.11 to 3.14 Å. On Ti it would change the volume by −0.8 Å³, and has 4 Rh at 2.68 Å, 6 In at 2.92 to 3.07 Å and 2 Ti at 3.00 Å.", "No site between the atoms was calculated. Each cell was relaxed again after the Zn had been pushed 0.3 Å off its place, so that no symmetry could hold it. That gained no more than 0.02 eV. A lower form may still have been missed. Zero-point motion and the entropy of vibrations are left out."]}, "run_times": {"this_property": ["Choice of a supercell: 3 s on 16 vCPUs (AMD EPYC).", "r²SCAN single point, 9 runs: from 29 s (8 atoms, 1,050 k-points) to 2.8 min (48 atoms, 175 k-points) on 16 vCPUs (AMD EPYC), summing to 12 min.", "r²SCAN relaxation in a fixed cell, 9 runs (48 atoms, 3×3×3 k-mesh): from 22 s (3 steps) to 91 s (5 steps) on 16 vCPUs, summing to 8.4 min.", "Together these used 5.3 vCPU-hours.", "Its runs, timed or not, include those on the perfect crystal, but not any shared ones behind its elements' energies and its competing phases."]}}